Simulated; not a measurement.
{"stack_from_the_bottom_up": "Mo(110) | about 15 O atoms per nm² | Mo(110)", "subject": "The electrical resistance and the adhesion of a join that holds foreign atoms, such as an etch, a precursor or the air leaves, as at the floor of a via in a chip's wiring.", "series": ["Conductors on both sides of about 15 O atoms per nm² (what changes is the conductor)", "Mo(110) | about 15 O atoms per nm² | another conductor (what changes is that conductor, and with it the match of the lattices)", "O between two crystals of Mo(110) (what changes is its amount)"], "method": {"structure": "Plane-wave PAW r²SCAN in our DFT code, at 0 K, with a smooth cutoff centred on 540 eV and no spin–orbit coupling. The slab has 88 atoms and 56 Å², with vacuum beyond it and a dipole correction. Its crystals share one plane lattice, at which each bulk was relaxed along the normal. Each lead's outer planes keep that bulk's spacing, and the upper ones move as one block. The rest was relaxed with 14 k-points in the plane and 0.2 eV of Gaussian smearing, without spin.", "search": "The learned potentials PET-MAD-XS and PET-MAD proposed forms, in 720 relaxations and short anneals. Those varied each crystal's translation and twin, the foreign atoms' places, and the number of each lead's atoms at its face (by whole formula units), which come from or go to its bulk. 4 of 4 independent searches ended within 0.01 J/m² of PET-MAD's lowest. r²SCAN relaxed 11 forms, and the lowest that kept both leads' crystals whole is given, whose start PET-MAD had put 0.05 J/m² over its own. The faces, their orientation and the repeat were chosen, and the foreign atoms were kept at the join and from forming a gas's molecules, so their loss wasn't tried.", "resistance": "Landauer transmission at zero bias between two semi-infinite perfect crystals, from plane-wave PAW DFT in our DFT code, in r²SCAN, PBEsol and LAK (the meta-GGA of Lebeda, Aschebrock and Kümmel), all on one structure. The junction's potential comes from a slab of 168 atoms, with about 15 Å or more of each crystal, k-points that span 38 Å or more, a Gaussian smearing of 0.1 eV and no search for lower electronic states. Each crystal's potential comes from a bulk run of its own. The plane waves fade out smoothly around 540 eV in r²SCAN, 510 eV in PBEsol and 570 eV in LAK. The conductance per area, G, is averaged over the electrons' energies at 300 K, with the atoms at rest, and is summed over 100 inequivalent k-points in r²SCAN, on a fixed mesh of 14×14. With G₁ and G₂ the perfect crystals' ballistic conductances, the specific resistance is 1/G − (1/G₁ + 1/G₂)/2, a formula that takes the arriving electrons' directions to be randomised. 1 fΩ m² is 10⁻¹⁵ Ω m².", "adhesion": "The work of separation is the least that was found for a cut at the join, with the foreign atoms free to take any place on either face, so a fast crack may need more. The leads' atoms only relax after each such move, though that can rebuild a face. None comes from or goes to the bulk on parting, so the faces keep any vacancies of the join. The potentials relaxed 763 partings, and r²SCAN their best 6. Those came from two independent searches, whose works agreed within 0.01 J/m². They tried other places for the foreign atoms only in cuts that ran among them or within about a plane of the nearest, though then from any depth, and only relaxed the other cuts. Each half keeps the stack's plane lattice, and was shaken and relaxed by r²SCAN, with no other search for reconstructions. The energies are single points with 32 k-points and 0.15 eV of smearing, extrapolated to none, each with a search for lower electronic states, which tries other magnetic orders in r²SCAN only. PBEsol and RPBE use r²SCAN's structures, scaled evenly to their own mean volume of the two leads."}, "checks_and_errors": {"resistance": "This method missed its lab check. On sharp joins of 27 pairs of elemental metals, the main method differed from the resistances measured in cold, mostly sputtered multilayers by a factor of 1.8 on average, with 16 too high, and several off by over threefold. A magnet counted by a quarter of the sum of its two spins' resistances. Without the 4 pairs that mix most in those samples the mean factor was 1.6. Where two pairs' measurements differ by over 75%, it ordered them rightly 83% of the time. Through a layer of h-BN it was many orders of magnitude under the one measurement, whose transferred sheet may not have been in clean contact. We found no usable measurement for a conducting liner, a residue or a compound's join. As a second code, SIESTA with TBtrans repeated 88 of our smaller junctions in PBEsol, on the same structures and by the same formula. Of those, 53 had a liner or residue, and 81 were drawn at random. It gave no result on 2 more. It hadn't finished 2 more. Our DFT code's whole resistance differed from SIESTA's by a median 1.9%, and by at most 17%.", "adhesion": "Works of adhesion missed our lab check, on 12 similar pairs, nearly all with Cu. Clean cells at 0 K differed from the measurements, most of which were made hot, by 99% of their size on average (10 too high).", "our_tests_of_these_stacks": "In 12 stacks, longer leads with refined k-points moved the resistance by under 4%, but by 9% through graphene. In eight, denser k-points moved the work by under 1%. The structure is far less sure. Nearly tied forms have differed twofold in resistance. In ten such joins a repeat of 1.6 to 2 times the area, with nearly the same amount, changed the resistance by a median 11% and by up to 33%. It changed the work by a median 11% and by up to 43%, except that the weakest join's doubled. Those changes include any misses of the searches. In 12 drawn at random, a search of twice the effort from another seed ended over 0.01 J/m² lower twice and higher twice, by up to 0.09 J/m² (about 4% of a typical work). ", "limits": "A join with foreign atoms is in the lowest form that was found with the conductors' faces free to rearrange, and not as a process would leave it. Leads of one conductor are aligned or twinned, so their clean join has no ordinary grain boundary and little or no resistance, whereas two conductors' has its own. The repeat is too small for wide islands. Semilocal functionals can make an oxide or a halide conduct too well."}, "layers_in_r²SCAN": {"lower Mo": {"crystal": "bcc", "surface_cells": 8, "principal_strains_in_the_plane_percent": [0.0, 0.0], "strain_along_the_normal_percent": 0.0}, "O": {"atoms": {"O": 8}, "atoms_per_nm2": 14.2, "range_of_their_heights_A": 0.0}, "upper Mo": {"crystal": "bcc", "surface_cells": 8, "principal_strains_in_the_plane_percent": [0.0, 0.0], "strain_along_the_normal_percent": 0.0, "least_angle_between_its_closest_rows_and_those_of_the_crystal_below_deg": 0}, "the_conductor's_atoms_at_the_join_beyond_two_perfect_faces": 0}, "resistance": {"by_method": {"r²SCAN": {"specific_resistance_fOhm_m2": 4.02, "conductance_per_fOhm_m2": 0.2048, "perfect_crystal's_ballistic_conductance_per_fOhm_m2": 1.16, "percent_of_channels_reflected": 82.3, "change_in_the_resistance_on_every_other_k_point_percent": 4.2}, "PBEsol": {"specific_resistance_fOhm_m2": 3.44, "conductance_per_fOhm_m2": 0.2336, "perfect_crystal's_ballistic_conductance_per_fOhm_m2": 1.19, "percent_of_channels_reflected": 80.4, "change_in_the_resistance_on_every_other_k_point_percent": 2.7}, "LAK": {"specific_resistance_fOhm_m2": 4.55, "conductance_per_fOhm_m2": 0.1836, "perfect_crystal's_ballistic_conductance_per_fOhm_m2": 1.12, "percent_of_channels_reflected": 83.6, "change_in_the_resistance_on_every_other_k_point_percent": 1.4}}, "range_across_methods_as_percent_of_their_mean": 27.7, "what_it_adds_to_a_via_of_10_by_10_nm_in_r²SCAN_ohm": 40.2}, "adhesion": {"the weakest cut": {"work_of_separation_J_m2": {"r²SCAN": 1.75, "PBEsol": 1.75, "RPBE": 0.85}, "O_atoms_on_each_half": {"lower": 4, "upper": 4}, "outer_layers_of_each_relaxed_half_ending_at_its_face": {"lower": "8 Mo / 8 Mo / 4 O", "upper": "8 Mo / 8 Mo / 4 O"}, "work_functions_of_the_parted_faces_in_r²SCAN_eV": {"lower half": 4.88, "upper half": 4.88}}}, "with_copper_for_comparison": {"Cu(111) | about 15 O atoms per nm² | Cu(111)": {"specific_resistance_fOhm_m2": {"r²SCAN": 2.24, "PBEsol": 2.09, "LAK": 2.35}, "work_of_separation_J_m2": {"r²SCAN": 0.81, "PBEsol": 0.86}, "notes": ["On parting, 12 Cu of the leads moved by over 1 Å (up to 3.9), and the work includes whatever that rebuilding gains."]}}, "bonds_and_charges_in_r²SCAN": {"O": {"its_atoms": {"O": {"atoms": 8, "mean_bader_charge_e": -1.17}}, "their_neighbours": {"O-O": {"shortest_A": 2.73}, "O-Mo": {"shortest_A": 2.04, "within_2.53_A": {"for_each_atom": 4.0, "mean_A": 2.11}}}, "the_leads'_atoms_that_it_touches_beyond_that_range": {"Mo": {"atoms": 16, "mean_bader_charge_e": 0.55}}}, "the leads' deeper relaxed planes": {"lower Mo": {"Mo": {"atoms": 16, "mean_bader_charge_e": 0.03}}, "upper Mo": {"Mo": {"atoms": 16, "mean_bader_charge_e": 0.01}}}, "net_bader_charge_e_per_nm2": {"O": -16.7}}, "notes": ["From the bottom up, the repeat's layers of atoms around the O are 8 Mo / 8 Mo / 8 O / 8 Mo, with 2.2, 1.3 and 2.1 Å between their mean heights. One plane there is crossed by no bond of under 3.14 Å between the leads' atoms."], "structure": {"about": "The relaxed slab. Its first 16 atoms and its next 16 are perfect crystal, which the lower and the upper lead continue.", "cell_A": [[7.7178, 0.0, 0.0], [2.5726, 7.2764, 0.0], [0.0, 0.0, 35.0]], "atoms_A": [["Mo", 5.145, 3.638, 8.728], ["Mo", 5.145, 6.367, 8.728], ["Mo", 2.573, 1.819, 8.728], ["Mo", 2.573, 4.548, 8.728], ["Mo", 0.0, 0.0, 8.728], ["Mo", 7.718, 2.729, 8.728], ["Mo", 7.718, 5.457, 8.728], ["Mo", 5.145, 0.91, 8.728], ["Mo", 6.432, 4.548, 6.5], ["Mo", 3.859, 0.0, 6.5], ["Mo", 3.859, 2.729, 6.5], ["Mo", 3.859, 5.457, 6.5], ["Mo", 1.286, 0.91, 6.5], ["Mo", 1.286, 3.638, 6.5], ["Mo", 9.004, 6.367, 6.5], ["Mo", 6.432, 1.819, 6.5], ["Mo", 3.583, 3.118, 25.456], ["Mo", 3.583, 0.39, 25.456], ["Mo", 6.156, 4.938, 25.456], ["Mo", 6.156, 2.209, 25.456], ["Mo", 8.728, 6.757, 25.456], ["Mo", 8.728, 4.028, 25.456], ["Mo", 1.01, 1.299, 25.456], ["Mo", 3.583, 5.847, 25.456], ["Mo", 4.869, 4.028, 27.684], ["Mo", 4.869, 1.299, 27.684], ["Mo", 7.442, 5.847, 27.684], ["Mo", 7.442, 3.118, 27.684], ["Mo", 7.442, 0.39, 27.684], ["Mo", 2.297, 4.938, 27.684], ["Mo", 2.297, 2.209, 27.684], ["Mo", 4.869, 6.757, 27.684], ["Mo", 1.368, 0.793, 15.42], ["Mo", 1.368, 3.522, 15.42], ["Mo", 9.086, 6.251, 15.42], ["Mo", 6.513, 1.703, 15.42], ["Mo", 6.513, 4.432, 15.42], ["Mo", 6.513, 7.16, 15.42], ["Mo", 3.941, 2.612, 15.42], ["Mo", 3.941, 5.341, 15.42], ["Mo", 2.59, 1.794, 13.191], ["Mo", 2.59, 4.523, 13.191], ["Mo", 2.59, 7.251, 13.191], ["Mo", 7.735, 2.704, 13.191], ["Mo", 7.735, 5.432, 13.191], ["Mo", 5.162, 0.885, 13.191], ["Mo", 5.162, 3.613, 13.191], ["Mo", 5.162, 6.342, 13.191], ["Mo", 3.86, 2.73, 10.95], ["Mo", 3.86, 5.459, 10.95], ["Mo", 1.287, 0.911, 10.95], ["Mo", 1.287, 3.64, 10.95], ["Mo", 9.005, 6.368, 10.95], ["Mo", 6.432, 1.82, 10.95], ["Mo", 6.432, 4.549, 10.95], ["Mo", 3.86, 0.001, 10.95], ["Mo", 7.445, 0.384, 18.824], ["Mo", 2.3, 4.932, 18.824], ["Mo", 2.3, 2.203, 18.824], ["Mo", 4.872, 6.751, 18.824], ["Mo", 4.872, 4.022, 18.824], ["Mo", 4.872, 1.294, 18.824], ["Mo", 7.445, 5.841, 18.824], ["Mo", 7.445, 3.113, 18.824], ["Mo", 1.012, 1.297, 21.007], ["Mo", 3.585, 5.845, 21.007], ["Mo", 3.585, 3.116, 21.007], ["Mo", 3.585, 0.387, 21.007], ["Mo", 6.158, 4.935, 21.007], ["Mo", 6.158, 2.206, 21.007], ["Mo", 8.73, 6.754, 21.007], ["Mo", 8.73, 4.025, 21.007], ["Mo", 2.297, 2.208, 23.231], ["Mo", 4.869, 6.756, 23.231], ["Mo", 4.869, 4.027, 23.231], ["Mo", 4.869, 1.299, 23.231], ["Mo", 7.442, 5.847, 23.231], ["Mo", 7.442, 3.118, 23.231], ["Mo", 7.442, 0.389, 23.231], ["Mo", 2.297, 4.937, 23.231], ["O", 4.848, 1.327, 16.721], ["O", 4.848, 6.784, 16.721], ["O", 7.42, 3.146, 16.721], ["O", 7.42, 5.875, 16.721], ["O", 2.275, 2.237, 16.721], ["O", 4.848, 4.056, 16.721], ["O", 2.275, 4.965, 16.721], ["O", 7.42, 0.418, 16.721]]}, "run_times": ["r²SCAN relaxation of a bulk crystal, in our DFT code (1 atoms): 4 s on 8 vCPUs (AMD EPYC).", "r²SCAN relaxation of the bulk crystals on their common plane lattice, in our DFT code (1 atoms): 11 s on 8 vCPUs (AMD EPYC).", "search for the stack's forms with the learned potentials PET-MAD-XS and PET-MAD, 4 runs (88 atoms): 650 to 1,061 s each on 16 vCPUs (AMD EPYC, Intel Xeon).", "r²SCAN relaxation of the stack, in our DFT code, 11 runs (87 to 88 atoms): 23 to 29 s each on one H200.", "r²SCAN single point of a strained bulk crystal, in our DFT code (1 atoms): 11 s on 8 vCPUs (AMD EPYC).", "r²SCAN single point, in our DFT code, 3 runs (44 to 88 atoms): 22 to 50 s each on one H200.", "search for the weakest cut with the learned potentials PET-MAD-XS and PET-MAD, 2 runs (88 atoms): 158 to 159 s each on 16 vCPUs (AMD EPYC, Intel Xeon).", "r²SCAN relaxation of one of the parted halves, in our DFT code, 12 runs (43 to 45 atoms): 9 to 12 s each on one H200.", "PBEsol relaxation of a bulk crystal, in our DFT code (1 atoms): 7 s on 8 vCPUs (AMD EPYC).", "PBEsol single point, in our DFT code, 3 runs (44 to 88 atoms): 14 to 28 s each on one H200.", "RPBE relaxation of a bulk crystal, in our DFT code (1 atoms): 6 s on 8 vCPUs (AMD EPYC).", "RPBE single point, in our DFT code, 3 runs (44 to 88 atoms): 14 to 29 s each on one H200.", "r²SCAN transmission in our DFT code (168 atoms): 134 s on one H200.", "PBEsol transmission in our DFT code (168 atoms): 130 s on one H200.", "LAK transmission in our DFT code (168 atoms): 152 s on one H200."]}